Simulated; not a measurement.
{"material": "amorphous Y₀.₈Sr₀.₂O₁.₄ on Si", "family": "amorphous insulators on silicon, germanium and other cubic channels", "design": {"channel": "Si", "host": "Y", "guest": "Sr", "share": 0.2, "nitrogen": 0}, "what": "one periodic stack of amorphous Y₀.₈Sr₀.₂O₁.₄ and Si(001), with two interfaces", "formula": "Sr9Y36O79Si88", "method": "A stack is periodic, with two abrupt interfaces on Si(001), and has no native oxide, interlayer, hydrogen or fixed charge. The insulator has just enough extra anions to take the electrons of the faces' cut bonds. The insulator was melted and quenched between the faces by the learned potential PET-MAD, with every mass set to 25 u, under restraints that keep the channel whole, its back bonds free of anions, the anions apart and the film unpolarised. Then r²SCAN relaxed it for up to about eight steps at one k-point, with the channel's inner planes held, and lined up the two sides by the potentials at their atoms. The insulator's edges are medians over 6 cells of the glass alone, which PET-MAD quenched and r²SCAN relaxed. They are from PBE0 with 1/ε∞ of exact exchange, in one snapshot of PET-MAD's zero-point and 300 K vibrations. The channel's edges are HSE06's at r²SCAN's lattice, with the valence edge raised as spin–orbit coupling raises r²SCAN's. The code is our DFT code, but for the channel's lattice and spin–orbit shift and the glass's ε∞, which are VASP's.", "check_against_measurements": {"summary": "This method failed its check, against internal photoemission from one group on 12 channels and photoemission from seven groups on silicon. Between channels, a change in the insulator's conduction edge over the channel's valence edge was 0.68 eV off (root mean square), where 0.5 was allowed and predicting no change gives 0.70. A change of insulator was 0.69 eV off for electrons, against 0.64, and 0.87 for holes, against 0.92. Without silica, both were about twice as far off as predicting no change. Against internal photoemission, the conduction edges of insulators other than silica lay 0.5 eV too low on silicon, on average, and 0.5 eV too high on germanium. Barriers for holes were 0.7 eV too high on average, and Al₂O₃'s and HfO₂'s on silicon 0.9 to 2.3 eV too high. Nine of the alloy channels weren't compared, SiGe among them. The channel's gap, which the barrier for electrons subtracts, is unchecked, as are the density, the permittivity and the bonds.", "properties": {}}, "caveats": ["The potential feels no long-range field, and it sets where the ions near the interface end up, and so the interface's dipole. Melting eight pairs again in r²SCAN moved their mean barriers by up to 0.7 eV, and the standard errors leave that out.", "A stack has a gap if r²SCAN gives it over 0.3 eV at its one k-point. The others are averaged in, and the mean is unsound if they are the majority.", "By our own rule, a cell is partly crystallised if its cations' strongest Bragg peak is over half a perfect crystal's. Glassy ones have 0.15 to 0.4 of it, and some lie between.", "The hybrid's gaps of these glasses can miss those of real films by about 2 eV either way. Silica's is 9.9 eV against a measured 8.9 (Afanas'ev and Stesmans, 2000)."], "against_photoemission": "This very pair wasn't compared. In the check's Y₂O₃ on Si, the insulator's conduction edge over the channel's valence edge is 0.13 eV below the median of 2 series of measurements (whose values span 0.4 eV), and the barrier for holes is 0.14 eV below the median of 2 series of measurements (whose values span 0.8 eV). This design may miss by another amount.", "this_stack": {"electron_barrier_ev": 1.56, "hole_barrier_ev": 2.625, "r2scan_gap_at_one_k_point_ev": 1.099}, "mean_of_all_stacks": {"electron_barrier_ev": 1.334, "hole_barrier_ev": 2.851, "percent_with_a_gap": 100.0}, "partly_crystallised": false, "strongest_bragg_peak_of_the_cations": 0.274, "mean_atom_of_the_channel_faces": {"bonds_to_insulator_anions": 2.0, "bonds_to_insulator_cations": 0.0, "bonds_along_the_face": 0.0, "share_with_under_four_bonds": 0.0}, "largest_force_left_ev_angstrom": 0.105, "quench_ps": 13.8, "structure_from_learned_potential": {"lattice_angstrom": [[10.88, 0.0, 0.0], [0.0, 10.88, 0.0], [0.0, 0.0, 32.259]], "sites_fractional": [["Si", 0.9832, 0.9692, 0.4243], ["Si", 0.248, 0.2705, 0.424], ["Si", 0.981, 0.4881, 0.4258], ["Si", 0.273, 0.7696, 0.4267], ["Si", 0.4901, 0.9791, 0.4144], ["Si", 0.7802, 0.2657, 0.423], ["Si", 0.4653, 0.4758, 0.4258], ["Si", 0.7656, 0.7746, 0.4247], ["Si", 0.1181, 0.3809, 0.3803], ["Si", 0.3675, 0.1285, 0.3812], ["Si", 0.1258, 0.8673, 0.3815], ["Si", 0.3721, 0.6237, 0.3825], ["Si", 0.6212, 0.3712, 0.3843], ["Si", 0.8816, 0.1197, 0.3815], ["Si", 0.631, 0.8698, 0.3761], ["Si", 0.8724, 0.6278, 0.3828], ["Si", 0.0008, 0.2485, 0.3379], ["Si", 0.2461, 0.9991, 0.3385], ["Si", 0.999, 0.7468, 0.3384], ["Si", 0.2479, 0.502, 0.3383], ["Si", 0.4991, 0.2496, 0.3389], ["Si", 0.7526, 0.0033, 0.337], ["Si", 0.4988, 0.744, 0.3375], ["Si", 0.7461, 0.5002, 0.34], ["Si", 0.125, 0.125, 0.2951], ["Si", 0.375, 0.375, 0.2951], ["Si", 0.125, 0.625, 0.2951], ["Si", 0.375, 0.875, 0.2951], ["Si", 0.625, 0.125, 0.2951], ["Si", 0.875, 0.375, 0.2951], ["Si", 0.625, 0.625, 0.2951], ["Si", 0.875, 0.875, 0.2951], ["Si", 0.0, 0.0, 0.2529], ["Si", 0.25, 0.25, 0.2529], ["Si", 0.0, 0.5, 0.2529], ["Si", 0.25, 0.75, 0.2529], ["Si", 0.5, 0.0, 0.2529], ["Si", 0.75, 0.25, 0.2529], ["Si", 0.5, 0.5, 0.2529], ["Si", 0.75, 0.75, 0.2529], ["Si", 0.125, 0.375, 0.2108], ["Si", 0.375, 0.125, 0.2108], ["Si", 0.125, 0.875, 0.2108], ["Si", 0.375, 0.625, 0.2108], ["Si", 0.625, 0.375, 0.2108], ["Si", 0.875, 0.125, 0.2108], ["Si", 0.625, 0.875, 0.2108], ["Si", 0.875, 0.625, 0.2108], ["Si", 0.0, 0.25, 0.1686], ["Si", 0.25, 0.0, 0.1686], ["Si", 0.0, 0.75, 0.1686], ["Si", 0.25, 0.5, 0.1686], ["Si", 0.5, 0.25, 0.1686], ["Si", 0.75, 0.0, 0.1686], ["Si", 0.5, 0.75, 0.1686], ["Si", 0.75, 0.5, 0.1686], ["Si", 0.125, 0.125, 0.1265], ["Si", 0.375, 0.375, 0.1265], ["Si", 0.125, 0.625, 0.1265], ["Si", 0.375, 0.875, 0.1265], ["Si", 0.625, 0.125, 0.1265], ["Si", 0.875, 0.375, 0.1265], ["Si", 0.625, 0.625, 0.1265], ["Si", 0.875, 0.875, 0.1265], ["Si", 0.0002, 0.0019, 0.0838], ["Si", 0.2492, 0.2503, 0.0824], ["Si", 0.0034, 0.4942, 0.0831], ["Si", 0.2528, 0.7493, 0.0851], ["Si", 0.5003, 0.0011, 0.083], ["Si", 0.7529, 0.2489, 0.0825], ["Si", 0.503, 0.4973, 0.0869], ["Si", 0.7513, 0.75, 0.0857], ["Si", 0.1235, 0.3719, 0.0367], ["Si", 0.3797, 0.1288, 0.0396], ["Si", 0.1337, 0.8782, 0.0434], ["Si", 0.38, 0.6204, 0.0458], ["Si", 0.6268, 0.3807, 0.0431], ["Si", 0.8776, 0.1248, 0.0385], ["Si", 0.6317, 0.8763, 0.0428], ["Si", 0.8776, 0.6247, 0.0444], ["Si", 0.0199, 0.2189, 0.9916], ["Si", 0.238, 0.0186, 0.9987], ["Si", 0.9921, 0.7634, 0.0053], ["Si", 0.2768, 0.4871, 0.0005], ["Si", 0.485, 0.2807, 0.9998], ["Si", 0.7758, 0.9734, 0.9984], ["Si", 0.5241, 0.7273, 0.0061], ["Si", 0.735, 0.5239, 0.0019], ["Y", 0.5484, 0.8322, 0.5059], ["O", 0.1694, 0.0752, 0.5411], ["O", 0.5549, 0.1838, 0.7164], ["O", 0.3498, 0.1933, 0.6639], ["Y", 0.4857, 0.0518, 0.6702], ["O", 0.7045, 0.0188, 0.6675], ["O", 0.8755, 0.3938, 0.8715], ["O", 0.8127, 0.0661, 0.7659], ["O", 0.6303, 0.6289, 0.9854], ["O", 0.4286, 0.4973, 0.7937], ["Y", 0.8881, 0.18, 0.8809], ["Sr", 0.7171, 0.4906, 0.4922], ["O", 0.3769, 0.0524, 0.8571], ["O", 0.5492, 0.2471, 0.9561], ["Y", 0.3606, 0.5341, 0.8545], ["O", 0.2775, 0.3255, 0.7477], ["Sr", 0.2998, 0.7118, 0.5505], ["O", 0.1852, 0.224, 0.4666], ["Y", 0.6059, 0.1417, 0.5053], ["O", 0.4618, 0.778, 0.9641], ["O", 0.9251, 0.0203, 0.5548], ["O", 0.2385, 0.4927, 0.5467], ["O", 0.8102, 0.8268, 0.5954], ["Sr", 0.0222, 0.4865, 0.9324], ["O", 0.4869, 0.8185, 0.7824], ["Y", 0.8757, 0.8247, 0.5269], ["O", 0.5402, 0.6967, 0.556], ["O", 0.5821, 0.3403, 0.5317], ["O", 0.9524, 0.8345, 0.785], ["O", 0.7783, 0.6988, 0.8931], ["Y", 0.3776, 0.3685, 0.5149], ["O", 0.3579, 0.3698, 0.4382], ["Y", 0.5489, 0.6208, 0.7632], ["O", 0.0418, 0.5099, 0.6128], ["Y", 0.9997, 0.0381, 0.7878], ["Y", 0.9197, 0.3343, 0.6127], ["O", 0.3807, 0.8831, 0.4324], ["O", 0.0932, 0.1292, 0.7338], ["O", 0.0474, 0.892, 0.6543], ["Y", 0.949, 0.6466, 0.7589], ["O", 0.7024, 0.7322, 0.468], ["O", 0.238, 0.7507, 0.4739], ["O", 0.9056, 0.6325, 0.6932], ["Y", 0.5831, 0.7073, 0.911], ["O", 0.5804, 0.8662, 0.871], ["O", 0.9793, 0.3401, 0.5471], ["Y", 0.1056, 0.6504, 0.6614], ["O", 0.2657, 0.9773, 0.6179], ["O", 0.9782, 0.2517, 0.9444], ["O", 0.5817, 0.5161, 0.8811], ["Y", 0.7865, 0.5656, 0.8471], ["O", 0.4507, 0.4347, 0.6411], ["Sr", 0.5501, 0.0566, 0.9114], ["O", 0.7404, 0.9991, 0.9511], ["O", 0.2006, 0.4741, 0.6849], ["Y", 0.0838, 0.9309, 0.5878], ["O", 0.5854, 0.4799, 0.7153], ["Y", 0.0985, 0.7742, 0.8304], ["Y", 0.1797, 0.0607, 0.6725], ["Y", 0.0479, 0.4013, 0.8292], ["O", 0.7563, 0.2159, 0.4696], ["O", 0.6783, 0.9615, 0.5313], ["O", 0.3819, 0.9224, 0.5287], ["O", 0.3343, 0.979, 0.7118], ["Y", 0.7365, 0.0246, 0.595], ["O", 0.1301, 0.1169, 0.9841], ["Y", 0.0096, 0.1668, 0.5154], ["O", 0.1363, 0.697, 0.7312], ["O", 0.2795, 0.652, 0.6255], ["O", 0.2039, 0.9328, 0.8001], ["O", 0.0425, 0.7147, 0.961], ["Y", 0.2558, 0.759, 0.9398], ["O", 0.9153, 0.9937, 0.8575], ["Y", 0.4308, 0.338, 0.703], ["O", 0.3769, 0.3805, 0.9881], ["Y", 0.7532, 0.1617, 0.7123], ["O", 0.0207, 0.5339, 0.4706], ["O", 0.6955, 0.2014, 0.8833], ["O", 0.0612, 0.7665, 0.5512], ["Y", 0.3979, 0.8596, 0.8412], ["O", 0.8878, 0.8691, 0.9934], ["O", 0.0483, 0.0148, 0.4665], ["Sr", 0.8317, 0.8351, 0.6712], ["O", 0.1896, 0.4472, 0.8709], ["Sr", 0.1866, 0.0665, 0.8885], ["O", 0.0482, 0.198, 0.8346], ["O", 0.9786, 0.6046, 0.831], ["Sr", 0.9069, 0.856, 0.9154], ["O", 0.5009, 0.5184, 0.472], ["O", 0.2851, 0.9623, 0.9553], ["O", 0.8693, 0.3851, 0.4342], ["Y", 0.3553, 0.0932, 0.5734], ["O", 0.3661, 0.2948, 0.5777], ["Y", 0.4525, 0.6244, 0.6574], ["O", 0.7644, 0.2176, 0.5964], ["O", 0.7349, 0.4611, 0.6159], ["Sr", 0.312, 0.1278, 0.7781], ["Y", 0.2964, 0.8185, 0.7479], ["O", 0.7442, 0.6414, 0.7854], ["O", 0.5412, 0.1013, 0.6023], ["Y", 0.7056, 0.6547, 0.59], ["Y", 0.2495, 0.5295, 0.753], ["O", 0.3902, 0.6551, 0.7201], ["Y", 0.2667, 0.0211, 0.4838], ["O", 0.7921, 0.4612, 0.9607], ["O", 0.5601, 0.0085, 0.4572], ["O", 0.4056, 0.1643, 0.505], ["Y", 0.0757, 0.3219, 0.7099], ["O", 0.6495, 0.6832, 0.657], ["O", 0.8746, 0.872, 0.4422], ["O", 0.2629, 0.676, 0.811], ["O", 0.0904, 0.2465, 0.6443], ["O", 0.8639, 0.3272, 0.6907], ["Y", 0.5804, 0.3158, 0.5979], ["Y", 0.2429, 0.4121, 0.6153], ["Y", 0.0359, 0.5398, 0.5403], ["O", 0.3833, 0.7051, 0.8892], ["O", 0.2339, 0.5574, 0.9592], ["O", 0.0497, 0.4587, 0.7638], ["Y", 0.7517, 0.5062, 0.681], ["Sr", 0.7331, 0.8902, 0.811], ["O", 0.1455, 0.8435, 0.8908], ["Y", 0.6666, 0.3649, 0.9158], ["O", 0.837, 0.6253, 0.538]]}, "structure_after_r2scan": {"lattice_angstrom": [[10.88, 0.0, 0.0], [0.0, 10.88, 0.0], [0.0, 0.0, 32.259]], "sites_fractional": [["Si", 0.9856, 0.9696, 0.4219], ["Si", 0.2492, 0.2771, 0.422], ["Si", 0.9786, 0.488, 0.424], ["Si", 0.2776, 0.7639, 0.4259], ["Si", 0.4843, 0.9817, 0.4132], ["Si", 0.7789, 0.2621, 0.4213], ["Si", 0.4748, 0.4715, 0.4243], ["Si", 0.7638, 0.7782, 0.4237], ["Si", 0.119, 0.3852, 0.3789], ["Si", 0.3646, 0.1309, 0.3802], ["Si", 0.1274, 0.862, 0.3814], ["Si", 0.3793, 0.6224, 0.3821], ["Si", 0.6229, 0.367, 0.3824], ["Si", 0.8826, 0.1188, 0.3802], ["Si", 0.6279, 0.8729, 0.3758], ["Si", 0.8686, 0.6283, 0.3824], ["Si", 0.0016, 0.2498, 0.3374], ["Si", 0.2451, 0.9972, 0.3383], ["Si", 0.9976, 0.7458, 0.338], ["Si", 0.251, 0.5041, 0.3376], ["Si", 0.4981, 0.2484, 0.3378], ["Si", 0.7524, 0.003, 0.3365], ["Si", 0.5, 0.7449, 0.3368], ["Si", 0.7459, 0.4994, 0.3392], ["Si", 0.125, 0.125, 0.2951], ["Si", 0.375, 0.375, 0.2951], ["Si", 0.125, 0.625, 0.2951], ["Si", 0.375, 0.875, 0.2951], ["Si", 0.625, 0.125, 0.2951], ["Si", 0.875, 0.375, 0.2951], ["Si", 0.625, 0.625, 0.2951], ["Si", 0.875, 0.875, 0.2951], ["Si", 0.0, 0.0, 0.2529], ["Si", 0.25, 0.25, 0.2529], ["Si", 0.0, 0.5, 0.2529], ["Si", 0.25, 0.75, 0.2529], ["Si", 0.5, 0.0, 0.2529], ["Si", 0.75, 0.25, 0.2529], ["Si", 0.5, 0.5, 0.2529], ["Si", 0.75, 0.75, 0.2529], ["Si", 0.125, 0.375, 0.2108], ["Si", 0.375, 0.125, 0.2108], ["Si", 0.125, 0.875, 0.2108], ["Si", 0.375, 0.625, 0.2108], ["Si", 0.625, 0.375, 0.2108], ["Si", 0.875, 0.125, 0.2108], ["Si", 0.625, 0.875, 0.2108], ["Si", 0.875, 0.625, 0.2108], ["Si", 0.0, 0.25, 0.1686], ["Si", 0.25, 0.0, 0.1686], ["Si", 0.0, 0.75, 0.1686], ["Si", 0.25, 0.5, 0.1686], ["Si", 0.5, 0.25, 0.1686], ["Si", 0.75, 0.0, 0.1686], ["Si", 0.5, 0.75, 0.1686], ["Si", 0.75, 0.5, 0.1686], ["Si", 0.125, 0.125, 0.1265], ["Si", 0.375, 0.375, 0.1265], ["Si", 0.125, 0.625, 0.1265], ["Si", 0.375, 0.875, 0.1265], ["Si", 0.625, 0.125, 0.1265], ["Si", 0.875, 0.375, 0.1265], ["Si", 0.625, 0.625, 0.1265], ["Si", 0.875, 0.875, 0.1265], ["Si", 0.9985, 0.0029, 0.0831], ["Si", 0.2475, 0.252, 0.0821], ["Si", 0.0018, 0.4955, 0.0828], ["Si", 0.2509, 0.7508, 0.0848], ["Si", 0.499, 0.0024, 0.0832], ["Si", 0.7517, 0.2501, 0.082], ["Si", 0.5021, 0.4982, 0.0866], ["Si", 0.7504, 0.7507, 0.0857], ["Si", 0.1202, 0.3733, 0.0358], ["Si", 0.3799, 0.1319, 0.0395], ["Si", 0.131, 0.8781, 0.0423], ["Si", 0.377, 0.6208, 0.0459], ["Si", 0.6261, 0.3828, 0.0422], ["Si", 0.8733, 0.1244, 0.037], ["Si", 0.6264, 0.8741, 0.0432], ["Si", 0.8767, 0.6269, 0.0438], ["Si", 0.0178, 0.2187, 0.9904], ["Si", 0.238, 0.0211, 0.9993], ["Si", 0.987, 0.7663, 0.0031], ["Si", 0.2728, 0.4911, 0.0001], ["Si", 0.4809, 0.2869, 0.999], ["Si", 0.7672, 0.9706, 0.9984], ["Si", 0.5196, 0.7262, 0.0055], ["Si", 0.7332, 0.5287, 0.0012], ["Y", 0.5394, 0.8326, 0.5035], ["O", 0.1608, 0.0899, 0.5385], ["O", 0.5756, 0.209, 0.6956], ["O", 0.3462, 0.2013, 0.6581], ["Y", 0.482, 0.054, 0.6645], ["O", 0.6809, 0.9945, 0.6616], ["O", 0.8737, 0.4081, 0.8699], ["O", 0.8061, 0.0657, 0.7528], ["O", 0.628, 0.6321, 0.9844], ["O", 0.4248, 0.5115, 0.7942], ["Y", 0.8839, 0.197, 0.877], ["Sr", 0.7354, 0.4662, 0.4955], ["O", 0.361, 0.0705, 0.8591], ["O", 0.5434, 0.2569, 0.9544], ["Y", 0.3542, 0.5483, 0.8542], ["O", 0.2787, 0.3354, 0.7465], ["Sr", 0.2923, 0.7211, 0.5516], ["O", 0.1791, 0.23, 0.4631], ["Y", 0.5993, 0.139, 0.5059], ["O", 0.4547, 0.7772, 0.9638], ["O", 0.9111, 0.0352, 0.5495], ["O", 0.237, 0.4952, 0.5453], ["O", 0.8054, 0.8266, 0.5919], ["Sr", 0.0198, 0.491, 0.933], ["O", 0.4772, 0.827, 0.7828], ["Y", 0.8641, 0.8245, 0.524], ["O", 0.5334, 0.7003, 0.5539], ["O", 0.5924, 0.3329, 0.5352], ["O", 0.9475, 0.845, 0.7825], ["O", 0.7699, 0.7191, 0.8886], ["Y", 0.3875, 0.3796, 0.5149], ["O", 0.359, 0.3748, 0.4372], ["Y", 0.5426, 0.6327, 0.7623], ["O", 0.0428, 0.5115, 0.6102], ["Y", 0.9795, 0.0477, 0.7826], ["Y", 0.9185, 0.3397, 0.6126], ["O", 0.3734, 0.8872, 0.431], ["O", 0.0894, 0.1412, 0.7328], ["O", 0.0084, 0.961, 0.6485], ["Y", 0.9471, 0.6569, 0.7566], ["O", 0.7043, 0.7425, 0.4682], ["O", 0.2561, 0.7288, 0.473], ["O", 0.9025, 0.6349, 0.6908], ["Y", 0.5766, 0.7261, 0.909], ["O", 0.5694, 0.8837, 0.8683], ["O", 0.9551, 0.347, 0.5439], ["Y", 0.107, 0.6398, 0.6603], ["O", 0.2513, 0.9822, 0.6139], ["O", 0.9791, 0.2481, 0.9418], ["O", 0.5785, 0.5337, 0.8803], ["Y", 0.7804, 0.5796, 0.8452], ["O", 0.4471, 0.4404, 0.6388], ["Sr", 0.5458, 0.0709, 0.9095], ["O", 0.7222, 0.9913, 0.9514], ["O", 0.2037, 0.479, 0.6839], ["Y", 0.0687, 0.9491, 0.5841], ["O", 0.5704, 0.4975, 0.7121], ["Y", 0.091, 0.7893, 0.8291], ["Y", 0.1738, 0.0763, 0.6693], ["Y", 0.0431, 0.4191, 0.8281], ["O", 0.7501, 0.2178, 0.4685], ["O", 0.6737, 0.9576, 0.529], ["O", 0.3761, 0.9329, 0.5263], ["O", 0.3323, 0.981, 0.7045], ["Y", 0.7345, 0.0212, 0.5932], ["O", 0.1309, 0.119, 0.9826], ["Y", 0.0016, 0.1768, 0.5105], ["O", 0.1321, 0.7085, 0.7277], ["O", 0.2778, 0.6552, 0.6251], ["O", 0.2019, 0.9394, 0.7982], ["O", 0.0355, 0.7202, 0.958], ["Y", 0.2484, 0.7672, 0.9392], ["O", 0.8952, 0.0112, 0.8525], ["Y", 0.4276, 0.3411, 0.6998], ["O", 0.3719, 0.3847, 0.9863], ["Y", 0.7656, 0.1588, 0.693], ["O", 0.0127, 0.5332, 0.4695], ["O", 0.6924, 0.2184, 0.8826], ["O", 0.054, 0.7755, 0.5492], ["Y", 0.3851, 0.8779, 0.8404], ["O", 0.881, 0.8696, 0.991], ["O", 0.0497, 0.0185, 0.4639], ["Sr", 0.8274, 0.8361, 0.6688], ["O", 0.1869, 0.4528, 0.87], ["Sr", 0.1799, 0.0816, 0.8964], ["O", 0.0468, 0.2119, 0.8295], ["O", 0.9715, 0.6179, 0.8286], ["Sr", 0.8983, 0.8718, 0.9129], ["O", 0.521, 0.505, 0.4704], ["O", 0.2865, 0.9665, 0.9556], ["O", 0.8727, 0.3785, 0.432], ["Y", 0.3467, 0.1006, 0.5712], ["O", 0.3696, 0.3006, 0.5762], ["Y", 0.4514, 0.6284, 0.6583], ["O", 0.7678, 0.2048, 0.6195], ["O", 0.7332, 0.4602, 0.6142], ["Sr", 0.2652, 0.1587, 0.7898], ["Y", 0.292, 0.8344, 0.7454], ["O", 0.739, 0.6526, 0.7829], ["O", 0.5412, 0.1036, 0.594], ["Y", 0.6988, 0.6537, 0.5874], ["Y", 0.2491, 0.5407, 0.7527], ["O", 0.3848, 0.6691, 0.7199], ["Y", 0.2637, 0.0353, 0.4814], ["O", 0.7911, 0.4695, 0.9592], ["O", 0.5525, 0.012, 0.4563], ["O", 0.4007, 0.1767, 0.5027], ["Y", 0.0729, 0.3322, 0.7095], ["O", 0.6473, 0.6821, 0.6535], ["O", 0.8756, 0.8746, 0.439], ["O", 0.2472, 0.6792, 0.8104], ["O", 0.0937, 0.2623, 0.6424], ["O", 0.8714, 0.3428, 0.6886], ["Y", 0.5768, 0.3119, 0.6018], ["Y", 0.2444, 0.4132, 0.6137], ["Y", 0.0337, 0.5452, 0.5392], ["O", 0.3751, 0.7218, 0.8874], ["O", 0.2298, 0.5643, 0.9591], ["O", 0.0499, 0.4711, 0.7622], ["Y", 0.7457, 0.5095, 0.6799], ["Sr", 0.7201, 0.9004, 0.8068], ["O", 0.1376, 0.8602, 0.8902], ["Y", 0.6595, 0.3798, 0.9156], ["O", 0.835, 0.6255, 0.5369]]}, "definitions": "The barrier for holes is the channel's valence edge less the insulator's, and that for electrons is the insulator's conduction edge less the channel's. By our own rule, the glass's valence edge passes over one filled level for every 20 anions, which in oxides usually puts it 0.2 to 0.7 eV under the highest, and with nitrogen can put it further. Its conduction edge passes over up to as many empty levels that are spread over fewer than ten atoms.", "run_times": ["r²SCAN and HSE06 on the channel's crystal in our DFT code (8 atoms): 26 s on 16 vCPUs (Intel Xeon).", "melt, quench and vibrations of the glass with PET-MAD, 6 runs (96 atoms): 1,679 to 1,989 s each on 4 vCPUs (AMD EPYC).", "r²SCAN relaxation of the glass in our DFT code, 6 runs (96 atoms): 78 to 909 s each on 16 vCPUs (AMD EPYC, Intel Xeon).", "levels of the glass in our DFT code, once with HSE06 and twice with dielectric-dependent PBE0, 6 runs (96 atoms): 176 to 402 s each on 16 vCPUs (AMD EPYC).", "melt and quench of the insulator on the channel with PET-MAD, 10 runs (212 atoms): 587 to 1,055 s each on 16 vCPUs (AMD EPYC, Intel Xeon).", "r²SCAN relaxation of the stack in our DFT code, 10 runs (212 atoms): 117 to 245 s each on 16 vCPUs (AMD EPYC, Intel Xeon)."]}